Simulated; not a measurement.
{"formula": "Sr2Pd5Si4", "space_group": "Cmce", "property": "relaxed structure and formation energy", "method": {"name": "r²SCAN", "program": "dft", "known_error": "On alloys and other crystals with few anions or none in our tests, it missed measured formation enthalpies by 0.05 eV per atom and volumes by 1.5% on average. Its competing phases and elements may have used any of our builds. Put on one zero, their energies agreed within 0.13 meV per atom in nine of ten, but about one magnetic run in fifty ended in another state."}, "notes": ["A learned potential took the relaxation's first steps, and DFT finished it. No distortion of lower symmetry was looked for, except any that an order of spins or orbitals brings, so the crystal may be unstable against one.", "The hull is built from a list of measured and predicted phases of these elements, in the same method. Most of those were relaxed by a learned potential and then loosely by DFT, which in a few left the potential's cell as it was.", "In our tests the cohesive energies of 22 transition metals missed by 0.4 eV per atom on average, and a compound carries its elements' errors in proportion.", "The states at the Fermi level are averaged over about 0.1 eV.", "A label such as Pd1 counts that element's sites, in the structure's order.", "The formation energy is relative to fcc Sr (ferromagnetic in r²SCAN, unlike the real metal; the moments lower that metal by about 8 meV per Sr atom), fcc Pd (ferromagnetic in r²SCAN, unlike the real metal; the moments lower that metal by about 10 meV per Pd atom) and diamond Si.", "Our list of phases has no other structure of this formula, so none was compared."], "structure": {"cell": {"a": 10.421, "b": 13.958, "c": 5.715}, "sites": [["Sr", "8f", 0, 0.1417, 0.4669], ["Pd", "4a", 0, 0, 0], ["Pd", "8e", 0.25, 0.0248, 0.25], ["Pd", "8e", 0.25, 0.2283, 0.25], ["Si", "16g", 0.1728, 0.1241, 0.9362]], "relaxed_in": "r²SCAN", "before_relaxation": {"source": "a guess, made by putting other elements into another crystal's structure, and relaxing or resizing it with learned potentials", "space_group": "Cmce", "cell": {"a": 10.308, "b": 13.985, "c": 5.765}, "sites": [["Sr", "8f", 0, 0.1417, 0.4717], ["Pd", "4a", 0, 0, 0], ["Pd", "8e", 0.25, 0.0247, 0.25], ["Pd", "8e", 0.25, 0.2286, 0.25], ["Si", "16g", 0.172, 0.1247, 0.9388]]}}, "values": {"formation_energy_eV_per_atom": -0.78, "energy_above_hull_meV_per_atom": 0, "cohesive_energy_eV_per_atom": 4.67, "band_gap_eV": 0.0, "states_at_fermi_level_per_eV_per_atom": 0.37, "unenhanced_sommerfeld_coefficient_mJ_per_K2_per_mol_of_atoms": 0.88, "density_g_per_cm3": 6.55, "volume_Å3_per_atom": 18.89, "magnetic_order": "none", "dimensions_of_bonding": 3, "is_polar": false, "nearest_neighbours_Å": {"Pd–Si": 2.41, "Sr–Pd": 3.13}, "neighbours": {"Sr": "10 Pd at 3.13 to 3.85 Å, 8 Si at 3.24 to 3.74 Å and 1 Sr at 3.97 Å", "Pd1": "4 Si at 2.53 Å, 4 Pd at 2.99 Å and 4 Sr (2 at 3.32 and 2 at 3.63 Å)", "Pd2": "4 Si (2 at 2.41 and 2 at 2.47 Å), 5 Pd (1 at 2.84, 2 at 2.94 and 2 at 2.99 Å) and 2 Sr at 3.31 Å", "Pd3": "4 Si (2 at 2.44 and 2 at 2.45 Å), 3 Pd (1 at 2.84 and 2 at 2.92 Å) and 4 Sr (2 at 3.13 and 2 at 3.56 Å)", "Si": "5 Pd at 2.41 to 2.53 Å, 1 Si at 2.67 Å and 4 Sr at 3.24 to 3.74 Å [2 more Si at 3.54 to 3.60 Å]"}, "lowest_mixture_of_other_formulas": [{"formula": "SrPd3Si2", "space_group": "Imm2", "share_of_atoms": 0.545, "formation_energy_eV_per_atom": -0.782, "structure_is_by_analogy": true}, {"formula": "SrPd2Si2", "space_group": "I4/mmm", "share_of_atoms": 0.455, "formation_energy_eV_per_atom": -0.763, "structure_is_from": "the Materials Project"}], "energy_above_that_mixture_meV_per_atom": -7}, "notes_on_the_results": {"notes": ["The relaxed crystal is itself among the listed phases, one built by analogy with a form of Ba₂Pd₅Ge₄.", "No lower state came from starting with parallel spins."]}, "run_times": {"relaxation_and_ground_state": ["The learned potential PET-MAD, first guess at the structure, which DFT may not use (22 atoms): 12 s on 4 vCPUs (AMD EPYC).", "r²SCAN single point, 2 runs (22 atoms): 24 s (80 k-points, light settings) and 26 s (24 k-points, spin-polarised) on 4 vCPUs (AMD EPYC).", "r²SCAN single point, 3 runs (22 atoms): from 13 s (80 k-points, spin-polarised, light settings) to 15 s (224 k-points) on 16 vCPUs (AMD EPYC), summing to 41 s.", "r²SCAN relaxation, 2 runs (22 atoms): 26 s (96 k-points, 6 steps) and 26 s (224 k-points, 4 steps) on 16 vCPUs (AMD EPYC).", "r²SCAN single point with band energies (22 atoms, 120 k-points, bands at 116 k-points): 28 s on 16 vCPUs (AMD EPYC).", "Together these used 36 vCPU-minutes."]}}